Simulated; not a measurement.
{"formula": "Zr2AlSi", "space_group": "P2_1/m", "property": "orbital make-up of the electronic states", "method": {"name": "r²SCAN, with Löwdin's projections of the states", "program": "our DFT code", "known_error": "In our tests on 61 crystals, our DFT code and VASP agreed within 0.05 eV on a centre and 1 point on a share nine times in ten, but another choice of orbitals often changes a share by 10 to 60% of itself, and typically moves a centre by 0.1 eV, or by 0.3 for an early metal's d and 0.7 for a metal's p."}, "notes": ["Our DFT code projects the states on free atoms' orbitals, made orthogonal by Löwdin's method, and our own script averages over energy, so counts and shares are approximate.", "A shell's centre is the mean energy of the middle 80% of its filled states, over all its element's atoms, and its marks are the means around their 10% and 90% points. Its count includes its share of the bonds, so a formally empty shell has one too.", "Energies are from the Fermi level, and states are counted down to −17 eV. A shell may have gaps between its marks, so its centre is a mean and needn't be a level. Weight in a distant band can pull a mark far out, and the centre too.", "Densities of states are of both spins, and are converged to about 5%, except beside narrow peaks and in dips. Those at the Fermi level are averaged over about 0.1 eV, so beside a steep edge they take in its tail.", "The rest of the states lies in shells that aren't named, such as most elements' outer s, or in no orbital, as between the atoms. Most metals' empty p shells aren't projected on, so their neighbours' counts and shares take in part of that weight."], "structure": {"cell": {"a": 5.445, "b": 3.822, "c": 7.702, "beta": 110.23}, "sites": [["Zr", "2e", 0.2012, 0.25, 0.4221], ["Zr", "2e", 0.7274, 0.25, 0.933], ["Al", "2e", 0.624, 0.25, 0.2887], ["Si", "2e", 0.1382, 0.25, 0.7916]], "relaxed_in": "r²SCAN", "starting_structure": "a calculated one from the Alexandria database"}, "values": {"filled_shells": {"Zr 4d": {"electrons_per_atom": 3.2, "centre_eV": -1.73, "lower_mark_eV": -5.0, "upper_mark_eV": -0.4}, "Al 3p": {"electrons_per_atom": 2.3, "centre_eV": -2.62, "lower_mark_eV": -7.4, "upper_mark_eV": -0.9}, "Si 3p": {"electrons_per_atom": 3.0, "centre_eV": -3.09, "lower_mark_eV": -5.6, "upper_mark_eV": -1.5}}, "states_at_the_fermi_level_per_eV_per_atom": 0.46, "mean_states_per_eV_per_atom_in_ranges_from_the_fermi_level": {"−1.5 to 0 eV": 0.78, "−0.3 to 0 eV": 0.52, "0 to 0.3 eV": 0.43, "0 to 1.5 eV": 0.4}, "shares_at_the_fermi_level_percent": {"Zr 4d": 85, "Al 3p": 7, "Si 3p": 3, "the rest": 5}, "states_at_the_fermi_level_per_eV_per_atom_of_its_element": {"Zr 4d": 0.77, "Al 3p": 0.12, "Si 3p": 0.061}}, "ground_state": {"method": "r²SCAN", "program": "our DFT code", "energy_above_hull_meV_per_atom": 23, "magnetic_order": "none"}, "notes_on_the_results": {"notes": ["Within 1.5 eV of the Fermi level the density of states, per eV and atom and averaged over about 0.1 eV, is highest (1.18) at −1.40 eV. It stays above half of that from −1.63 to −0.43 eV, which reaches beyond those 1.5 eV. Within 1.5 eV of the Fermi level it is lowest (0.26) at +0.65 eV."]}, "run_times": {"this_property": ["Our DFT code, r²SCAN single point with density of states (8 atoms, 315 k-points, 1,989-point k-mesh for the density of states): 21 s on 16 vCPUs (AMD EPYC)."]}}